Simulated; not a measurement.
{"property": "binding of a point defect to a dislocation", "host": "InP", "host_structure": "zinc-blende", "dislocation": "30° Shockley partial", "burgers_vector": "1/6⟨112⟩, 2.41 Å long", "line": "⟨110⟩", "glide_plane": "{111}", "core": "In core", "form": "glide set, with its core atoms paired along the line", "defect": "As in place of In", "series": ["Substitutes for In, and its vacancy, at the 30° Shockley partial (In core) in InP, by defect", "As in place of In at the dislocations of InP, by dislocation"], "definition": "The defect's energy in the perfect crystal less that at its best place found at the core, each over the same cell without it, so that a positive value means attraction. The defect is defined by the atoms added and removed, and may take any shape. The main value has the Fermi level 65% of the way up each method's own gap, which is about as near to the middle as the clean cores stay neutral in HSE06, and on each side the charge that HSE06 makes stable there, among those found. The cores' own bands keep their filling.", "cell": "A periodic cell of 576 atoms, 16.7 Å long along the line, has two straight dislocations of opposite sign, joined by a ribbon of intrinsic stacking fault. Each lies 20 Å from the nearest other, and the cell was strained to cancel its mean stress, except along the line. The two cores are chemically unlike, and can carry opposite charges, which shifts each one's electrostatic potential. One dislocation takes the defect.", "method": "Plane-wave PAW DFT in our DFT code, at 0 K, with no vibrations or spin–orbit coupling. Every run has a cutoff of 330 eV (the middle of its fade, and below the program's default for many elements) and Gaussian smearing of 0.01 eV. r²SCAN relaxed the structures, at its own lattice. The values in HSE06 and a dielectric-dependent r²SCAN hybrid (10.3% exact exchange, which is 1/ε∞ in r²SCAN) are single points on those. Each supercell's energy follows our DFT code's search for lower electronic states, magnetic ones included. The reference is a perfect supercell of 576 atoms with the same length along the line. Forces are under 0.02 eV/Å, at the k-point (¼, ¼, ¼). Charged cells have Kumagai and Oba's correction, with r²SCAN's static permittivity (a mean of 12.7), and the two cells are aligned by the potential at the atoms farthest from the cores. A charge counts only where our own test finds its carriers bound to the defect, and not spread through the cell or along a core. A carrier that only a hybrid's own relaxation would trap is missed.", "search": "At the core the learned potential PET-MAD made 62 relaxations, from unlike sites and from random leaps. At each charge of the main search another learned potential relaxed 42 starts. DFT relaxed 19 structures: the lowest of those and some sites picked for their strain or bonding, and at other charges its own lowest and some with a bond opened. The perfect crystal was searched likewise, with 13 in DFT.", "known_errors": "This kind of calculation missed its small check against measurements. In Si, r²SCAN binds neutral O 44% and neutral B 90% more strongly than measured, and neutral Au 53% more weakly, though measurements average over sites. A weaker check of sites, mostly against images of nitride alloys, passed with 9 of 10: in eight cases in GaN, AlN and diamond (four from one experiment) r²SCAN puts the solute on the observed side of the core, as its size alone would, and in GaN it picks the dislocation that gathers more Al, but not the one that gathers more Mg. Binding energies in other hosts, and the charge levels, are unchecked. In 15 repeats, a cell with 1.8 times the atoms changed r²SCAN's binding by 0.025 eV (3%) on average, and by up to 0.08 eV (20%) for a charged dopant in GaAs. In 5, a longer line changed it by 0.016 eV (1%) on average. In 29 random cases, two searches from different seeds, one twice as wide and neither with exchanges of atoms, gave main values within 0.05 eV in 25. For a vacancy and an interstitial in SiC they differed by 0.6 and 0.7 eV (19 and 66%). In 6 cases the energy at some charge differed by over 0.1 eV, so the other charges and the levels are less sure. On 67 bindings in 14 semiconductors, r²SCAN in VASP differed by 0.024 eV (2%) on average, and at most by 0.18 eV (43%), for Cu in InP. That leaves out five in which VASP ended in another spin state, and those in which it gave no value. In 58 tests of r²SCAN, PBEsol and RPBE on small cells, these settings gave forces within 0.5% of those at 600 eV with the default cores.", "doubts": ["A charged defect's binding here includes the electrostatic potential of a charged line, which depends on the distance to the other core, and in a real crystal on its screening."], "charge": {"at_the_core": 2, "in_the_perfect_crystal": 1}, "binding_energy_eV": {"r²SCAN": 1.64, "HSE06": 1.77, "dielectric-dependent r²SCAN hybrid": 1.67}, "agreement": "All find attraction. They span 0.13 eV, or 8% of their mean size.", "by_charge": {"+3": {"r²SCAN at the core": "3 P at 2.35–2.39 Å, 1.0 μB, but not stable while the clean core is neutral, so the core itself may hold these carriers", "r²SCAN in the perfect crystal": "not calculated"}, "+2": {"r²SCAN at the core": "3 P at 2.35–2.39 Å, 0.0 μB", "r²SCAN in the perfect crystal": "4 P at 2.38 Å, 0.0 μB", "binding_eV": {"r²SCAN": 2.0, "HSE06": 2.02}}, "+1": {"r²SCAN at the core": "3 P + 1 In at 2.35–2.86 Å, 1.0 μB", "r²SCAN in the perfect crystal": "4 P at 2.47–2.48 Å, 1.0 μB", "binding_eV": {"r²SCAN": 1.48, "HSE06": 1.52}}, "0": {"r²SCAN at the core": "3 P + 1 In at 2.34–2.91 Å, 0.0 μB", "r²SCAN in the perfect crystal": "4 P at 2.55 Å, 0.0 μB", "binding_eV": {"r²SCAN": 1.11, "HSE06": 1.18}}, "−1": {"r²SCAN at the core": "not calculated", "r²SCAN in the perfect crystal": "3 P at 2.47–2.48 Å, 1.0 μB, and metastable, as freeing carriers to a band gains 0.71 eV"}, "−2": {"r²SCAN at the core": "leaves electrons in a band", "r²SCAN in the perfect crystal": "leaves electrons in a band"}}, "charge_levels": {"about": "Transitions between the charges that count, in eV above the perfect crystal's valence edge, so with no shallow, hydrogen-like ones. HSE06 has only the charges that r²SCAN makes stable in or near its gap, at the core or in the crystal. The core's are given only within the window in which the clean core stays neutral, as judged by the clean array's bands and by opening a bond to trap two carriers.", "r²SCAN": {"crystal's_gap": 1.03, "in_the_perfect_crystal": {"+2/+1": 0.32, "+1/0": 0.64}, "window": [0.56, 1.01], "at_the_core": {"+2/+1": 0.84}, "binding_eV_with_the_Fermi_level_at_the_window's_ends": [1.75, 1.11]}, "HSE06": {"crystal's_gap": 1.36, "in_the_perfect_crystal": {"+2/+1": 0.63, "+1/0": 0.91}, "window": [0.83, 1.33], "at_the_core": {"+2/+1": 1.13, "+1/0": 1.25}, "binding_eV_with_the_Fermi_level_at_the_window's_ends": [1.82, 1.18]}}, "by_place": {"about": "r²SCAN's binding at each unlike place that it relaxed, with the charge 0 there and in the perfect crystal. It leaves out 3 where the defect didn't hold that charge or the other dislocation changed, which may be lower.", "columns": ["x from the core's middle (Å)", "y", "the clean site's volume (% over the crystal's)", "nearest atoms", "binding (eV)"], "rows": [[-0.1, 0.8, 5.0, "3 P + 1 In at 2.34–2.91 Å", 1.11], [0.3, 0.8, 4.2, "3 P + 1 In at 2.33–2.90 Å", 1.09], [-1.1, 4.1, -4.1, "4 P at 2.42–2.60 Å", 0.15], [-10.2, -9.7, 0.1, "4 P at 2.54–2.58 Å", 0.01, "between the dislocations"]]}, "structures_in_r²SCAN": {"about": "Of the main states. Atoms are given in Å from the guest, with z along the line, and at the core y normal to {111}. The crystal's nearest neighbours are 2.56 Å apart. A Löwdin charge depends on its basis, and suits only a comparison of the two places.", "clean_core": {"period_ang": 8.35, "in_8.35_ang_of_line": {"rings_of_3_4_5_or_7_atoms": {"5": 3}, "atoms_without_their_four_usual_neighbours": {"In bonded to 1 In and 3 P": 2}}, "shortest_and_longest_bonds_ang": {"In–P": [2.51, 2.65], "In–In": [2.8, 2.8]}, "least_and_greatest_bond_angle_deg": [89, 128]}, "at_the_core": {"ang_from_the_core's_middle": 0.9, "side": "the extra half-plane's (compressed)", "clean_site's_Voronoi_volume_percent_over_the_crystal's": 5.0, "clean_site's_neighbours": {"In": 1, "P": 3}, "electron's_potential_energy_at_the_clean_site_over_the_far_atoms'_eV": 0.58, "nearest_atoms": "3 P at 2.35–2.39 Å", "ang_off_its_site": 0.12, "host_atoms_that_moved_over_0.3_bonds": 0, "Lowdin_charge_e": 0.25, "moment_added_to_the_cell_muB": 0.0, "charge_correction_eV": 0.22, "atoms": ["As 0.00 0.00 0.00", "P -2.07 -1.03 -0.42", "P -0.07 2.25 -0.70", "P 1.88 -1.03 -1.06", "In 0.02 -0.05 3.08", "In 3.39 -0.27 0.95", "In -1.25 3.25 1.39", "In -3.43 -0.26 1.68", "P 2.23 -1.19 3.04", "In 2.37 3.15 -0.88", "In -1.86 -3.64 0.01", "P 0.00 2.43 3.44", "In -3.33 -0.21 -2.59", "In 1.76 -3.66 -1.56", "P 3.54 2.28 1.18", "In -1.22 3.13 -2.85", "P -2.14 -1.13 3.75", "P -3.58 2.28 1.55", "In 3.28 -0.22 -3.19"]}, "in_the_perfect_crystal": {"nearest_atoms": "4 P at 2.47–2.48 Å", "ang_off_its_site": 0.0, "host_atoms_that_moved_over_0.3_bonds": 0, "Lowdin_charge_e": 0.35, "moment_added_to_the_cell_muB": 1.0, "guest's_Hirshfeld_moment_muB": 0.09, "charge_correction_eV": 0.06, "atoms": ["As 0.00 0.00 0.00", "P 0.00 2.47 0.00", "P -2.33 -0.82 0.00", "P 1.17 -0.82 -2.03", "P 1.17 -0.82 2.03", "In -2.38 -3.42 0.00", "In 1.19 -3.42 -2.06", "In 1.19 -3.42 2.07", "In -1.22 3.39 -2.11", "In -1.22 3.39 2.11", "In 3.63 0.02 -2.07", "In 2.44 3.39 0.00", "In -3.60 0.02 2.11", "In -3.60 0.02 -2.11", "In 3.63 0.02 2.07", "In -0.03 0.02 -4.18", "In -0.03 0.02 4.18"]}}, "run_times": ["r²SCAN relaxation of the host alone in the dipole's cell, with a search for lower electronic states, in our DFT code (576 atoms): 53 s on one H100.", "a search of a defect's sites and shapes, with the learned potential PET-MAD, 2 runs (576 atoms): 232 to 276 s each on 16 vCPUs (AMD EPYC).", "r²SCAN relaxation of the defect in the dipole's cell, with a search for lower electronic states, in our DFT code, 19 runs (576 atoms): 56 to 183 s each on one H100.", "relaxations with a learned potential, and not DFT, 10 runs (576 atoms): 3 to 9 s each on one shared H100.", "HSE06 single point of the defect in the dipole's cell, with a search for lower electronic states, in our DFT code, 4 runs (576 atoms): 143 to 145 s each on one H100.", "HSE06 single point of the host alone in the dipole's cell, with a search for lower electronic states, in our DFT code (576 atoms): 116 s on one H100.", "r²SCAN relaxation of carriers that the clean core traps, in the dipole's cell, with a search for lower electronic states, in our DFT code, 2 runs (576 atoms): 49 to 128 s each on one H200.", "HSE06 single point of carriers that the clean core traps, in the dipole's cell, with a search for lower electronic states, in our DFT code (576 atoms): 108 s on one H200.", "dielectric-dependent r²SCAN hybrid single point of the defect in the dipole's cell, with a search for lower electronic states, in our DFT code (576 atoms): 185 s on one H100.", "dielectric-dependent r²SCAN hybrid single point of the host alone in the dipole's cell, with a search for lower electronic states, in our DFT code (576 atoms): 146 s on one H200.", "r²SCAN relaxation of the host alone in the perfect supercell, with a search for lower electronic states, in our DFT code (576 atoms): 46 s on one H100.", "r²SCAN relaxation of the defect in the perfect supercell, with a search for lower electronic states, in our DFT code, 13 runs (576 atoms): 53 to 323 s each on one H100.", "HSE06 single point of the defect in the perfect supercell, with a search for lower electronic states, in our DFT code, 3 runs (576 atoms): 137 to 148 s each on one H100.", "HSE06 single point of the host alone in the perfect supercell, with a search for lower electronic states, in our DFT code (576 atoms): 111 s on one H200.", "dielectric-dependent r²SCAN hybrid single point of the defect in the perfect supercell, with a search for lower electronic states, in our DFT code (576 atoms): 182 s on one H100.", "dielectric-dependent r²SCAN hybrid single point of the host alone in the perfect supercell, with a search for lower electronic states, in our DFT code (576 atoms): 148 s on one H200."]}